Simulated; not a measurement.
{"series": "SiCl3N(C(CH3)(NCH(CH3)2))(CH(CH3)2)*, on the clean faces of conductors", "what_changes": "the face", "about": "These values are gathered from the members' own records, and the series may have further members that aren't given here. A pair of members is compared in the methods that have both. The methods disagree on it if two put it in opposite orders, each by more than any stated margin, and it's otherwise too close to tell if one is within that margin. Signs are counted likewise. A percentage is null where the mean size is within the margin. Agreement between methods doesn't show that they're right.", "quantities": [{"quantity": "the energy of SiCl3N(C(CH3)(NCH(CH3)2))(CH(CH3)2)(g) → SiCl3N(C(CH3)(NCH(CH3)2))(CH(CH3)2)*, in eV", "methods_and_checks": ["Plane-wave PAW DFT. rev-vdW-DF2 made the structures and vibrations, from starts that learned potentials proposed, and r²SCAN+rVV10, optB88-vdW and RPBE are single points on those structures. optB88-vdW is close kin to rev-vdW-DF2, so their agreement shows little, and RPBE has no dispersion, so it binds large fragments too weakly. A star marks what is adsorbed. Each fragment is alone in its cell on a clean face, where a film that grows is crowded and rough. Energies are electronic, with no zero-point energy unless they say so. Against 9 binding energies of H, O and small molecules on Ru, Rh and Ir, derived from measurements, the mean absolute error was 0.33 eV (29% of the mean size) in rev-vdW-DF2, 0.49 (43%) in r²SCAN+rVV10, 0.33 (29%) in optB88-vdW and 0.29 (25%) in RPBE. In rev-vdW-DF2, all of them were too strong. RPBE's error is mostly that of NH₃ and two alkanes, which it binds too weakly or not at all. In rev-vdW-DF2, 7 differences between them of over 0.2 eV (0.61 on average) were 25% off, and 100% had the right sign. So rev-vdW-DF2 missed our pass mark (0.2 eV and 25%, with differences under 50% off and 85% right in sign). Trends between faces are barely tested. No measured case had a halogen, a precursor or a large ligand, or was on Mo or a compound."], "members": [{"member": "CoSi(100)", "rev-vdW-DF2": -0.86, "r²SCAN+rVV10": -1.12, "optB88-vdW": -1.06}, {"member": "CoSi₂(110)", "r²SCAN+rVV10": -0.58, "optB88-vdW": -0.71}, {"member": "CoSi₂(111)", "r²SCAN+rVV10": -0.41, "optB88-vdW": -0.61}, {"member": "NiSi(010)", "rev-vdW-DF2": -1.31, "r²SCAN+rVV10": -1.63, "optB88-vdW": -1.42}, {"member": "NiSi(111)", "rev-vdW-DF2": -1.03, "r²SCAN+rVV10": -1.2, "optB88-vdW": -1.22}, {"member": "NiSi₂(111)", "r²SCAN+rVV10": -0.4, "optB88-vdW": -0.61}]}]}